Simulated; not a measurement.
{"formula": "Zn2MnF6", "space_group": "R3", "property": "spontaneous polarisation and its reversal", "method": {"name": "r²SCAN+U (U = 1.7 eV on Mn), by the Berry phase along a path from a relaxed non-polar structure, at 0 K", "program": "The DFT code, with our own scripts for that structure, the path, the branch and the barrier", "known_error": "In our tests on 22 ferroelectric phases, the polarisation at 0 K was typically 28% from the one measured at finite temperature and usually too high, by half or more in all five with barriers under 5 meV per atom. At worst it was 6.6 times the measured one in SrBi₂Ta₂O₉ and 3.5 times in Sn₂P₂S₆, or 1.9 and 2.3 times other published values, which we took up only after seeing those misses. No measurement tests the barrier or the field."}, "notes": ["The polarisation by this route is the change from the reference, a non-polar structure halfway to the reversed crystal, on the one branch that the Berry phase follows over 6 points of a path from there to the crystal, which are interpolated and not relaxed. It is the charge that this route carries, and one that moves other atoms, or turns whole molecules, can give another size or the opposite sign.", "The reference was relaxed with its symmetry held, and is given with its own axes, origin and order of sites.", "The shifts of the crystal's sites run from the reference to the crystal, and are measured from the mean of the F atoms.", "The reference is the top of the path. Another route could be easier.", "The ideal field comes from the path's steepest slope of the energy against the polarisation, with the whole crystal turning over at once. Real crystals switch at far lower fields, by moving the walls between domains, if they don't break down first.", "Of three far references that were found, DFT was given only the two that a learned potential, PET-OMat, chose after relaxing each itself. No value here is the potential's.", "References were sought only in the crystal's primitive cell. An antipolar order that needs a larger cell wasn't tried, and could lie far lower, even below the crystal.", "Beside a near reference, a far one is taken for the top of the polar well only where a firm path with a low barrier leads to it.", "The remaining notes are on the crystal's structure and ground state.", "In our tests on five chlorides and bromides, the gap in r²SCAN with a U was up to 1.5 eV too narrow. We have tested no fluoride, whose gap may be several eV too narrow.", "r²SCAN+U can choose the wrong magnetic order, or give one to a crystal that really has none."], "caution": "Some of these results are doubtful; see the notes after them.", "structure": {"cell": {"a": 5.349, "c": 14.078}, "sites": [["Zn", "3a", 0, 0, 0], ["Zn", "3a", 0, 0, 0.2011], ["Mn", "3a", 0, 0, 0.5043], ["F", "9b", 0.0091, 0.3403, 0.5936], ["F", "9b", 0.0344, 0.6314, 0.7667]], "relaxed_in": "r²SCAN+U (U = 1.7 eV on Mn)", "starting_structure": "a calculated one from the Alexandria database"}, "values": {"spontaneous_polarisation_μC_per_cm2": null, "switching_barrier_upper_bound_meV_per_atom": 172, "polar_well_depth_upper_bound_meV_per_atom": 172, "ideal_switching_field_upper_bound_MV_per_cm": 98.1, "polarisation_by_this_route_μC_per_cm2": 34.4, "its_components_along_the_axes_μC_per_cm2": {"c": -34.4}, "quanta_between_branches_μC_per_cm2": {"c": 194}, "shifts_along_the_polarisation_Å": {"Zn1": 0.0, "Zn2": -0.1, "Mn": 1.3, "F1": 0.05, "F2": -0.05}, "reference_band_gap_eV": 3.6, "reference_energy_above_the_crystal_meV_per_atom": 172, "reference_structure": {"space_group": "R32", "cell": {"a": 5.603, "c": 13.027}, "sites": [["Zn", "6c", 0, 0, 0.403], ["Mn", "3a", 0, 0, 0], ["F", "9d", 0.3546, 0, 0], ["F", "9e", 0.7157, 0, 0.5]]}}, "ground_state": {"method": "r²SCAN+U", "program": "dft", "energy_above_hull_meV_per_atom": 69, "magnetic_order": "ferromagnetic", "kind_of_order_is_decided_in_this_method": false}, "notes_on_the_results": {"notes": ["The polarisation is given as this route's and not as the crystal's, since the route carries so little charge for its barrier that a field is unlikely to drive it.", "The path has a gap at every point that was calculated.", "The search went on to far references, which take a large shear, or a shift of over 1.2 Å for some atom or 0.56 Å as a root mean square. Their paths' values are printed only for comparison, since a real crystal may well not switch by so long a route.", "A far one, in space group C2/m, lies 68.1 meV per atom above the crystal. Its unrelaxed path's barrier is 198 meV per atom, and it carries 2.1 μC/cm².", "A far one, in space group C2/m, lies 68.1 meV per atom above the crystal. Its unrelaxed path's barrier is 290 meV per atom, and it carries 2.1 μC/cm².", "The remaining notes are on the crystal's structure and ground state.", "The magnetic order is undecided, since the lowest states are too close to rank with confidence.", "The gap depends on the order: in r²SCAN+U and on the same k-points, another state, with opposed spins and no net moment, has a gap that is 0.17 eV wider."]}, "run_times": {"this_property": ["r²SCAN+U relaxation, 2 runs (9 atoms, spin-polarised): 16 s (80 k-points, 2 steps) and 25 s (108 k-points, 8 steps) on 4 vCPUs (Intel Xeon).", "r²SCAN+U relaxation, 5 runs (9 atoms, spin-polarised): from 8 s (80 k-points, 2 steps) to 15 s (100 k-points, 12 steps) on 16 vCPUs, summing to 58 s.", "r²SCAN+U single point (9 atoms, 7×7×7 k-mesh, spin-polarised): 28 s on 4 vCPUs (Intel Xeon).", "r²SCAN+U single point (9 atoms, 320 k-points, spin-polarised): 5 s on 16 vCPUs (AMD EPYC).", "r²SCAN+U single point with band energies, 5 runs (9 atoms, spin-polarised): from 6 s (320 k-points, bands at 32 k-points) to 30 s (392 k-points, bands at 295 k-points) on 16 vCPUs, summing to 69 s.", "r²SCAN+U single point with band energies (9 atoms, 7×7×7 k-mesh, bands at 10 k-points, spin-polarised): 14 s on 4 vCPUs (Intel Xeon).", "r²SCAN+U single point with Berry-phase polarisation, 24 runs (9 atoms, 5×5×5 k-mesh, spin-polarised): 12 to 52 s each on 4 vCPUs (Intel Xeon), summing to 12 min.", "The learned potential PET-OMat, screening of polarisation-switching paths (9 atoms, 3 paths): 16 s on 4 vCPUs (Intel Xeon).", "Together these used 89 vCPU-minutes."]}}